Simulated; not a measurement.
{"formula": "Ca2Au3In", "space_group": "Imm2", "property": "electric field gradients and quadrupole couplings", "method": {"name": "r²SCAN", "program": "dft", "known_error": "These runs use's own PAW data, which differ from the ground state's."}, "notes": ["The gradients are for atoms at rest. Vzz is the tensor's principal value of largest size. A coupling is the size of eQVzz/h, for the isotope's tabulated quadrupole moment Q (Stone, IAEA, INDC(NDS)-0833, 2021). A site's number counts its element's sites in the structure's order.", "Spin–orbit coupling is left out, which can move the gradients at and beside Au and In. In our tests it moved some heavy elements' by next to nothing, and Bi's in Bi₂Se₃ by over half."], "caution": "Some of these results are doubtful; see the notes after them.", "values": {"sites": {"Ca1": {"Vzz_1e21_V_per_m2": 2.1, "asymmetry": 0.14, "isotope": "43Ca", "quadrupole_coupling_size_MHz": 2.07, "highest_NQR_line_MHz": 0.443}, "Ca2": {"Vzz_1e21_V_per_m2": 2.38, "asymmetry": 0.73, "isotope": "43Ca", "quadrupole_coupling_size_MHz": 2.35, "highest_NQR_line_MHz": 0.475}, "Au1": {"Vzz_1e21_V_per_m2": 26.4, "asymmetry": 0.92, "Vzz_axis": "along b", "isotope": "197Au", "quadrupole_coupling_size_MHz": 349, "highest_NQR_line_MHz": 198}, "Au2": {"Vzz_1e21_V_per_m2": 31.5, "asymmetry": 0.83, "Vzz_axis": "along a", "isotope": "197Au", "quadrupole_coupling_size_MHz": 416, "highest_NQR_line_MHz": 231}, "Au3": {"Vzz_1e21_V_per_m2": 30.0, "asymmetry": 0.64, "Vzz_axis": "along a", "isotope": "197Au", "quadrupole_coupling_size_MHz": 397, "highest_NQR_line_MHz": 211}, "In": {"Vzz_1e21_V_per_m2": 14.4, "asymmetry": 0.81, "isotope": "115In", "quadrupole_coupling_size_MHz": 269, "highest_NQR_line_MHz": 42.4}}}, "structure": {"cell": {"a": 4.066, "b": 4.117, "c": 17.927}, "sites": [["Ca", "2a", 0, 0, 0], ["Ca", "2b", 0, 0.5, 0.2181], ["Au", "2a", 0, 0, 0.4206], ["Au", "2a", 0, 0, 0.5705], ["Au", "2b", 0, 0.5, 0.6704], ["In", "2b", 0, 0.5, 0.823]], "relaxed_in": "r²SCAN", "starting_structure": "a calculated one from the Alexandria database"}, "ground_state": {"method": "r²SCAN", "program": "dft", "energy_above_hull_meV_per_atom": 85, "magnetic_order": "none"}, "notes_on_the_results": {"notes": ["By Löwdin's projections in the DFT code, Au1's d orbitals hold 9.70 electrons, and dxy + dx²−y² − (dxz + dyz)/2 − dz² is −0.07, with z along the axis of Vzz; Au2's d orbitals hold 9.72 electrons, and dxy + dx²−y² − (dxz + dyz)/2 − dz² is −0.02, with z along the axis of Vzz; Au3's d orbitals hold 9.69 electrons, and dxy + dx²−y² − (dxz + dyz)/2 − dz² is −0.02, with z along the axis of Vzz. These counts move charge from anions to cations, so they compare only between sites with like neighbours, and to about 0.03 electron. A positive imbalance makes Vzz more positive, but uneven p orbitals, which aren't counted, often outweigh it.", "The gradient at Au1, Au2 and Au3 is less sure than the known error says. Those of linear gold(I) were 11 to 38% too small, and those of square-planar gold(III) up to 1.9 mm/s off, most of all where the measured one is near zero.", "At Ca1, Ca2 and In, a coarser mesh of k-points may change the gradient by up to a quarter, or by 0.04 × 10²¹ V/m² where it is small.", "Where the asymmetry is near 1, Vzz's sign and axis say little."]}, "run_times": {"this_property": ["r²SCAN single point with electric field gradients (6 atoms, 2,700 k-points): 1.7 min on 4 vCPUs (Intel Xeon).", "r²SCAN single point with electric field gradients on a coarser k-mesh as a check (6 atoms, 1,280 k-points): 70 s on 4 vCPUs (Intel Xeon).", "r²SCAN single point (6 atoms, 576 k-points): 40 s on 4 vCPUs (Intel Xeon).", "Together these used 14 vCPU-minutes."]}}